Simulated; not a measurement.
{"formula": "Lu2Cu(SO4)2(TeO3)2", "space_group": "P-1", "property": "refractive index and optical absorption", "method": {"name": "r²SCAN by independent particles, moved to HSE06's gap, without excitons, local fields, phonons or spin–orbit coupling", "program": "dft", "known_error": "We have no test on magnets, and in our tests on 54 other crystals with direct gaps over 1.2 eV, it missed the refractive index measured below the gap by 3% on average."}, "notes": ["r²SCAN puts lutetium's filled 4f level too high, so it may form the valence top here or mix into it, where a real crystal's doesn't.", "The onsets share the error of HSE06's gap. In our tests on nine magnetic oxides of copper, HSE06's gap was always wider than the measured one, by 1.4 eV on average.", "The remaining notes are on the crystal's structure and ground state.", "r²SCAN can choose the wrong magnetic order, or give one to a crystal that really has none."], "caution": "Some of these results are doubtful; see the notes after them.", "structure": {"cell": {"a": 5.331, "b": 8.102, "c": 8.128, "alpha": 114.96, "beta": 105.7, "gamma": 96.92}, "sites": [["Lu", "2i", 0.3269, 0.2666, 0.4659], ["Cu", "1a", 0, 0, 0], ["Te", "2i", 0.3738, 0.7365, 0.859], ["S", "2i", 0.0924, 0.7719, 0.2717], ["O", "2i", 0.0348, 0.2549, 0.9246], ["O", "2i", 0.0584, 0.8061, 0.773], ["O", "2i", 0.1079, 0.321, 0.6759], ["O", "2i", 0.1992, 0.9745, 0.416], ["O", "2i", 0.3213, 0.6844, 0.2818], ["O", "2i", 0.3724, 0.5773, 0.6103], ["O", "2i", 0.3851, 0.0742, 0.1499]], "relaxed_in": "r²SCAN", "starting_structure": "a measured one from the Crystallography Open Database"}, "values": {"refractive_index_at_long_wavelengths": 1.74, "electronic_permittivity": 3.03, "refractive_index_at_589_nm": 1.76, "refractive_index_at_589_nm_by_polarisation": {"at 29° from c": 1.7, "at 50° from a": 1.78, "at 40° from a": 1.8}, "birefringence_at_long_wavelengths": 0.097, "birefringence_at_589_nm": 0.105, "abbe_number": 56, "onset_of_direct_absorption_at_1_per_μm_eV": 4.71, "onset_above_band_gap_eV": 0.32, "onset_of_direct_absorption_at_10_per_μm_eV": 6.34, "direct_absorption_at_589_nm_per_μm": 0, "efficiency_of_an_ideal_solar_cell_0.5_μm_thick_by_direct_absorption_percent": 0.0}, "ground_state": {"method": "r²SCAN", "program": "dft", "energy_above_hull_meV_per_atom": 0, "magnetic_order": "antiferromagnetic"}, "notes_on_the_results": {"notes": ["Every transition is moved up by 2.67 eV, which makes the least direct gap 4.39 eV, as in HSE06. That is also its band gap, to within 0.02 eV.", "The transition across r²SCAN's least direct gap is forbidden or nearly so: its Kane energy 2|p|²/m is under 0.01 eV. No transition at that point up to 3.0 eV higher has a mean Kane energy of 1 eV.", "Direct absorption that is under 1 per μm, but can still matter in a thick piece, begins at the least direct gap of 4.39 eV.", "Some polarisation reaches 1 per μm at 4.42 eV, but from 4.82 to 5.32 eV none does, and only at 5.69 eV do they all. The first polarisation lies at 15° from c and the last at 26° from b, 54° apart. In between, the strongest absorption falls back to 0.00 per μm, at 4.59 eV.", "Up to 11 eV, the mean ε₂, smoothed, has peaks of 0.13 at 4.8 eV, 0.69 at 6.5 eV, 2.7 at 8.1 eV and 2.7 at 8.6 eV.", "The shift exceeds the gap that it corrects, so the strength of the absorption near the edge is uncertain. Where that absorption is strong, the index is uncertain too, even at long wavelengths. In a magnet one shift for all transitions is crude, and those within an ion's own shell, which colour many such crystals, are missing. Local fields, which are strong in a molecule or a molecular ion, would lower the index most along its bonds, and can halve the birefringence. If p, d or f levels of Te form a band edge, spin–orbit coupling mixes them, which can brighten a weak or forbidden transition, though not one that parity forbids, and can shrink the spread between polarisations.", "A weaker band lies below the main absorption, and the onset at 1 per μm may be either's.", "The remaining notes are on the crystal's structure and ground state.", "Without a U, the gap in r²SCAN of a compound with moments on an open d shell can be several times too narrow."]}, "run_times": {"this_property": ["HSE06 single point with band energies (42 atoms, 18 k-points, bands at 6 k-points, spin-polarised): 89 s on 32 vCPUs (AMD EPYC).", "r²SCAN single point with independent-particle optics, 2 runs (42 atoms, 80 k-points, spin-polarised): 88 s (1 k-point for the optics, 80 empty bands) and 37 min (146 empty bands) on 16 vCPUs (AMD EPYC).", "Together these used 11 vCPU-hours."]}}